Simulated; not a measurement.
{"formula": "CsFeO4", "space_group": "Pnma", "property": "refractive index and optical absorption", "method": {"name": "r²SCAN+U by independent particles, moved to HSE06's gap, without excitons, local fields, phonons or spin–orbit coupling", "program": "dft", "known_error": "We have no test on magnets, and in our tests on 54 other crystals with direct gaps over 1.2 eV, it missed the refractive index measured below the gap by 3% on average."}, "notes": ["HSE06 can hold up moments and open a false gap in a compound that is really a metal, as many with one d electron or a mixed valence are.", "The onsets share the error of HSE06's gap. In our tests on 44 magnetic insulators of 3d metals, HSE06 missed the measured gap, mostly an edge of absorption, by 0.7 eV on average, and was usually too wide.", "Coordinates of k are in the reciprocal axes of the conventional cell.", "The remaining notes are on the crystal's structure and ground state.", "In our tests on oxides, the gap in r²SCAN with a U missed measured ones by 0.5 eV on average, and was about as often too wide as too narrow.", "r²SCAN+U can choose the wrong magnetic order, or give one to a crystal that really has none."], "caution": "Some of these results are doubtful; see the notes after them.", "values": {"refractive_index_at_long_wavelengths": 2.14, "electronic_permittivity": 4.57, "refractive_index_at_589_nm": 1.28, "refractive_index_at_589_nm_by_polarisation": {"along a": 1.46, "along b": 1.13, "along c": 1.51}, "birefringence_at_long_wavelengths": 0.035, "birefringence_at_589_nm": 0.377, "abbe_number": null, "onset_of_direct_absorption_at_1_per_μm_eV": 1.77, "onset_above_band_gap_eV": 0.02, "onset_of_direct_absorption_at_10_per_μm_eV": 1.81, "direct_absorption_at_589_nm_per_μm": 13, "efficiency_of_an_ideal_solar_cell_0.5_μm_thick_by_direct_absorption_percent": 18.2}, "structure": {"cell": {"a": 10.039, "b": 5.686, "c": 7.956}, "sites": [["Cs", "4c", 0.1952, 0.25, 0.1494], ["Fe", "4c", 0.0405, 0.25, 0.7092], ["O", "4c", 0.1291, 0.25, 0.5417], ["O", "4c", 0.3842, 0.25, 0.8332], ["O", "8d", 0.075, 0.0205, 0.819]], "relaxed_in": "r²SCAN+U (U = 2.5 eV on Fe)", "starting_structure": "a guess, made by putting other elements into another crystal's structure, and relaxing or resizing it with learned potentials"}, "ground_state": {"method": "r²SCAN+U", "program": "dft", "energy_above_hull_meV_per_atom": 351, "magnetic_order": "ferromagnetic"}, "notes_on_the_results": {"notes": ["Every transition is moved up by 1.43 eV, which makes the least direct gap 1.77 eV, as in HSE06. The band gap in HSE06 is 1.75 eV, and without phonons nothing is absorbed between the two.", "The transition across r²SCAN+U's least direct gap, at a point near k = (0.04, 0.42, 0.1), is forbidden or nearly so: its Kane energy 2|p|²/m is under 0.01 eV. No transition at that point up to 3.0 eV higher has a mean Kane energy of 1 eV. But absorption is strong just above that gap, so the transition across the least direct gap doesn't describe the edge.", "Up to 9 eV, the mean ε₂, smoothed by 0.1 eV, has 7 peaks, of which the lowest in energy and the most prominent are 4.5 at 1.9 eV, 3.2 at 2.9 eV, 4.8 at 5.2 eV and 5.0 at 7.3 eV.", "Light of 589 nm lies above the direct gap, so the index there is the real part of a complex one, which we haven't tested and which can change fast with the wavelength. The mean index doesn't rise from 656 nm to 486, where it is 3.12 and 2.27, so it has no Abbe number.", "Sunlight (AM1.5G) offers 21.1 mA/cm² above the band gap of 1.75 eV, of which a film 500 nm thick on a mirror, with no reflection at its front, absorbs 13.7. With only the radiative loss of a perfect absorber with that gap, a film's efficiency would be 18.2%. That is as uncertain as the absorption near the edge.", "The shift exceeds the gap that it corrects, so the strength of the absorption near the edge is uncertain. Where that absorption is strong, the index is uncertain too, even at long wavelengths. In a magnet one shift for all transitions is crude, and those within an ion's own shell, which colour many such crystals, are missing. Its magnetic order, with its orbitals, has less symmetry than the given structure, and so adds to any difference between polarisations. Domains, or warmth, would average that part out.", "The remaining notes are on the crystal's structure and ground state.", "In its magnetic order, a distortion shifts atoms by up to 0.03 Å, which is averaged out in the structure that is given."]}, "run_times": {"this_property": ["HSE06 single point with band energies (24 atoms, 16 k-points, bands at 8 k-points, spin-polarised): 3.5 min on 16 vCPUs (Intel Xeon).", "r²SCAN+U single point with independent-particle optics (24 atoms, 96 k-points, 48-point k-mesh for the optics, 209 bands, k·p interpolation between the k-points, spin-polarised): 2.6 min on 16 vCPUs (Intel Xeon).", "r²SCAN+U single point with independent-particle optics (24 atoms, 96 k-points, 1 k-point for the optics, 49 empty bands, spin-polarised): 3.8 min on 16 vCPUs (Intel Xeon).", "Together these used 2.6 vCPU-hours."]}}